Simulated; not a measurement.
{"fragment": "OH", "formula": "HO", "covered_by": "Al(CH3)*, 7 in the cell, or 6.9 a nm²", "face": "RhAl(110)", "about": "Part of a network of reactions for the thermal atomic layer deposition of RhAl on itself. The slab was cut from the crystal at rev-vdW-DF2's lattice (a = 2.990 Å), and is 6.4 Å thick, with its lowest 50% of atoms held and Al and Rh outermost. In rev-vdW-DF2 it had the lowest surface energy of 8 endings of 5 low-index faces that aren't polar, each in its smallest cell, at chemical potentials midway between those of the film's equilibria with its two neighbouring solids. In rev-vdW-DF2's tests of this slab with Cl, CO and an adatom, a finer k-mesh than the energies' moved an energy of adsorption by up to 0.04 eV (2.3%), a wider cell (where the site was the same) by 0.009 eV (0.5%), and more held layers by 0.06 eV (3.7%), where the percentages are of those energies' mean size.", "method": "Plane-wave PAW DFT in our DFT code. rev-vdW-DF2 made the structures and vibrations, from starts that learned potentials proposed, and r²SCAN+rVV10, optB88-vdW and RPBE are single points on those structures. optB88-vdW is close kin to rev-vdW-DF2, so their agreement shows little. RPBE has no dispersion, so it binds large fragments too weakly, to the slab and to each other. A star marks what is adsorbed. Energies are electronic, with no zero-point energy unless they say so. PET-MAD ran with D3 dispersion. The slab is Al32Rh32, with its lowest 32 atoms held, in a cell of 1.01 nm² by 25 Å, with a dipole correction. Its k-mesh is 2×2 shifted for structures and 3×3 for energies, which are extrapolated from a Gaussian smearing of 0.2 eV. Each energy had a search for lower electronic states. rev-vdW-DF2's also tested for a magnet, and the other methods have spin only where it found one. In a bond or a structure the slab's atoms are marked (s) and the layer's (l), and z is from the slab's highest atom under the layer alone. Atoms count as bonded within 1.22 times the sum of their covalent radii plus 0.1 Å, and hollows of different stacking aren't told apart. Wavenumbers are with the slab held still, so by the reduced mass the stretch of a bond to one of its atoms is too low, by up to about half where that atom is much the lighter. The layer is held still too, so the stretch of a heavy atom's bond to one of its light atoms can be several times too low. The layer's copies are spectators, and whatever the equation names is added to them. Every structure has that same count, which stay whole on the slab but are arranged anew, and its energy is taken against the layer alone, as its own search arranged it, which needn't be the lowest way. What is added can squeeze the spectators into the rest of a small cell, which can cost more than on a wide face at this coverage. Only a metal atom that is added, bare or in a complex, may bond to spectators, and not if one of its ligands is their like. Any other bond to one counts as another species, and so as another step. Whether such a layer would form, or last at a process's temperature, isn't tested here.", "the_layer_alone_in_rev-vdW-DF2": {"copies_by_their_bonds": {"Al to 2 Al and 2 Rh": 7}, "contacts_of_bonding_length_between_copies": {"Al–Al": 4}}, "known_errors": ["Against 9 binding energies of H, O and small molecules on Ru, Rh and Ir, derived from measurements, the mean absolute error was 0.33 eV (29% of the mean size) in rev-vdW-DF2, 0.49 (43%) in r²SCAN+rVV10, 0.33 (29%) in optB88-vdW and 0.29 (25%) in RPBE. In rev-vdW-DF2, all of them were too strong. RPBE's error is mostly that of NH₃ and two alkanes, which it binds too weakly or not at all. In rev-vdW-DF2, 7 differences between them of over 0.2 eV (0.61 on average) were 25% off, and 100% had the right sign. So rev-vdW-DF2 missed our pass mark (0.2 eV and 25%, with differences under 50% off and 85% right in sign). Trends between faces are barely tested. No measured case had a halogen, a precursor or a large ligand, or was on Mo or a compound.", "That check is of clean faces. Among spectators only two values were checked, water's binding among O on Ru and CO's barrier to burning among O on Rh (with 0.44 of a layer, against the measured 0.5), and the mean absolute error was 0.18 eV (20% of the mean size) in rev-vdW-DF2, 0.33 (37%) in r²SCAN+rVV10, 0.18 (21%) in optB88-vdW and 0.27 (30%) in RPBE. These are too few for a pass.", "A lower arrangement may exist. A fragment that is no step's reactant has seldom had such a start.", "Of 161 random states and tops on covered faces, a search twice as long from another seed found one lower by over 0.1 eV for 29 (18%), by 1.12 eV at most, and only a higher one for 25. It found one for 1 of the 2 that had none.", "In 14 random cases with no spin in the narrower cells, VASP's r²SCAN+rVV10 gave the saddles' heights over their two ends within 0.008 eV of this program's on average (1.0% of their mean size), and 0.04 eV at worst."], "search": "The learned potential PET-MAD relaxed 72 starts, and then 32 changes to the lowest. One more had DFT's state on the clean face, held while the spectators settled. Some were set aside, as it bonded to a spectator (67 starts); a spectator broke up (4 starts). Another learned potential relaxed the lowest again. DFT relaxed 6 of the proposed structures. The given state is from one that was taken from the path of a step.", "reaction": "H2O(g) → OH* + 0.5 H2(g)", "its_energy_eV": {"covered": {"rev-vdW-DF2": -0.03, "r²SCAN+rVV10": 0.08, "optB88-vdW": -0.21, "RPBE": 0.42, "range": "0.63 eV, 341% of their mean size (0.29 eV without RPBE)", "signs": "differ"}, "clean": {"rev-vdW-DF2": -0.68, "r²SCAN+rVV10": -0.76, "optB88-vdW": -0.76, "RPBE": -0.18}}, "rise_from_the_clean_face_eV": {"rev-vdW-DF2": 0.65, "r²SCAN+rVV10": 0.84, "optB88-vdW": 0.55, "RPBE": 0.6, "range": "0.29 eV, 44% of their mean size (0.29 eV without RPBE)", "signs": "agree"}, "in_rev-vdW-DF2": {"bonded": "O to 1 Al", "bonded_on_the_clean_face": "O to 2 Al and 1 Rh", "bonds_to_the_slab_Å": {"O1–Al(s)": [1.77]}, "own_bonds_Å": {"O1–H2": 0.97}, "bader_charge_e": -0.85, "bader_charges_e": {"O1": -1.39, "H2": 0.53}, "work_function_eV": {"the_layer_alone": 3.89, "with_it": 4.22}, "to_the_nearest_spectators_Å": ["H2–Al(l) 3.19", "O1–Al(l) 3.44", "O1–Al(l) 3.57"], "structure_Å": "O1 0.00 0.00 2.45; H2 -0.78 0.34 2.92; Al(s) -0.08 0.05 0.68; Al(l) -3.59 -0.76 1.90; Al(l) -0.06 -3.38 1.84; Al(l) -0.25 3.51 1.83"}, "doubts": ["Some of these results are doubtful; see the notes after them."], "notes_on_the_results": {"doubts": ["OH*, with the layer, moves an atom of the slab by about 0.81 Å, so it doesn't simply lie on the face as that was cut.", "In rev-vdW-DF2 4 of 6 starts of OH* didn't stay as they were. The lowest of those bonded to a spectator, or changed or pushed off one, 1.69 eV below the given state, which may be short-lived."]}, "run_times": ["a search for a fragment's layers with the learned potential PET-MAD (124 atoms): 4,062 s on 16 vCPUs (AMD EPYC).", "anneals by molecular dynamics, and relaxations with a learned potential, and not DFT (99 atoms): 92 s on one shared H100.", "relaxations with a learned potential, and not DFT, 2 runs (99 to 101 atoms): 1 to 2 s each on one shared H100.", "rev-vdW-DF2 relaxation of a slab in our DFT code, 11 runs (99 to 101 atoms): 80 to 555 s each on 16 vCPUs (AMD EPYC, Intel Xeon).", "rev-vdW-DF2 single point on a slab in our DFT code, with a search for lower electronic states, 3 runs (99 to 101 atoms): 33 to 320 s each on 16 vCPUs (AMD EPYC, Intel Xeon).", "a search for a fragment's poses with the learned potential PET-MAD (66 atoms): 44 s on 16 vCPUs (AMD EPYC).", "a search for a fragment's poses among spectators with the learned potential PET-MAD (101 atoms): 542 s on 16 vCPUs (AMD EPYC).", "a search for spectators' places around a held fragment with the learned potential PET-MAD (101 atoms): 132 s on 16 vCPUs (AMD EPYC).", "r²SCAN+rVV10 single point on a slab in our DFT code, with a search for lower electronic states, 2 runs (99 to 101 atoms): 115 to 147 s each on 16 vCPUs (AMD EPYC, Intel Xeon).", "optB88-vdW single point on a slab in our DFT code, with a search for lower electronic states, 2 runs (99 to 101 atoms): 44 to 60 s each on 16 vCPUs (AMD EPYC, Intel Xeon).", "RPBE single point on a slab in our DFT code, with a search for lower electronic states, 2 runs (99 to 101 atoms): 39 to 40 s each on 16 vCPUs (AMD EPYC).", "rev-vdW-DF2 force constants of an adsorbate by finite differences in our DFT code (101 atoms): 151 s on 16 vCPUs (AMD EPYC)."]}